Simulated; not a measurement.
{"film": "amorphous In–Ga–Sn oxide (In:Ga:Sn = 4:1:1)", "defect": "one added H", "series": "Added H atoms in amorphous In–Ga–Sn oxide (In:Ga:Sn = 4:1:1), from site to site", "method": "Plane-wave PAW DFT in our DFT code, at the one k-point (¼, ¼, ¼) and at the film's own fixed lattice. r²SCAN found the structures, with the middle of a smooth cutoff at 330 eV in the searches and then at 540 eV. HSE06, DD-PBE0 and HISS are single points at those structures, at 510 eV. DD-PBE0 has 1/ε∞ = 0.254 of exact exchange, by the film's calculated ε∞, and HISS is a double range-separated hybrid. An even number of electrons was relaxed without spin, and then tested for a lower magnetic state in r²SCAN, but in the hybrids only at saddles with a narrow gap. \"HSE06, relaxed\" is no single point, but has each structure converged again in HSE06. At each charge DFT relaxed starting structures about the site, and for a full shell that stayed there a learned potential proposed more. The lowest form at the site was taken, which needn't be the lowest in the cell. Where hops were searched, it then settled, step by step, into any lower minimum that it reaches with its electrons kept, either over less than 0.2 eV or, if that minimum is no hop away, by a way no higher than its lowest hop. Values are for the settled form unless they say otherwise. H was searched throughout one sphere, of radius 3.5 Å about an O, so its forms lie at different places. At +1 it's a hydroxyl. At −1 it was searched as H⁻ on metal, and separately as a hydroxyl beside two electrons that metals trap within 4.2 Å of the H, and a level takes the lower of those in each method unless it says otherwise. That second search mostly began by drawing two metals together as the O between them made way, or by making room for a lone pair on any Sn, Sb or Ge. It had no learned potential, hops or settling, so how fast its form arises is unknown, and charge 0 wasn't started from it. A formation energy has the Fermi level at the conduction edge, counts O from ½O₂ and H from ½H₂ at rest, and has Kumagai and Oba's correction for a charge's images. A level (q/q′) is the Fermi level at which those charges tie. Levels are counted from the same method's conduction edge in the perfect cell, with its atoms at rest, so a negative one is in the gap and a positive one in the band. That edge is at Γ, from a 2×2×2 mesh. Electrons that spread over more than a quarter of the atoms are the band's, and give no value. Atoms' shares and charges, lengths and harmonic wavenumbers are r²SCAN's. A free energy adds the ideal gas and three modes for each atom that comes or goes, and no other change in the film's vibrations or edges. To see whether the glass itself had relaxed, each full shell's form was undone, with any missing O put back in the best of up to 25 holes. A form one hop away wasn't, and may include such a gain. It's the end of one of the lowest few hops, and others may end lower. A metal counts as bonded to O and to H within 2.65 and 2.45 Å for In, 2.35 and 2.2 Å for Ga and 2.6 and 2.35 Å for Sn. A bond to O is broken or made if it passes that by 0.15 Å on both sides. Coordinates are in Å from the O, the vacant site, the H or the middle of two H.", "film's_making": "The film is modelled by 6 cubic and periodic cells of 155 atoms, with no surface and no hydrogen of their own. They're fully oxidised (In at +3, Ga at +3, Sn at +4), so no cation dopes them, and they have no carriers. A learned potential cooled each from a melt, at 30 K/ps from 1,900 to 700 K, at no pressure. Its cations began mixed at random, and cells so small can't show whether they would separate. r²SCAN relaxed the cells to zero pressure, though a cube keeps a shear stress, mostly of 1 to 2 GPa, and aged them: it put a vacancy (neutral, and +2) or a proton at each O, or a hydride beside each metal atom, relaxed, undid that and relaxed again, and kept forms that were over 0.04 eV lower with no O–O or metal–metal bond. A wider search can still find lower ones. A sputtered or ALD film isn't made so, and its structure may differ.", "known_errors": "A random sample of defects was repeated, across some tens of amorphous oxides of In or Sn with various other cations. At the same structures, 34 r²SCAN levels differed in VASP by 0.03 eV, and 70 formation energies by 0.05 (root mean squares; 2 and 4% of the gap). From each method's conduction edge, 136 levels lay on average 0.53 eV higher in r²SCAN than in the RPA with G₀W₀'s edge, and 0.38 higher in HSE06 (20 and 14% of G₀W₀'s gap). DD-PBE0's and HISS's differed from the RPA's by 2 and 4% of it (root mean squares), though their gaps are 19 and 23% wider. None of those was a one-electron level, or that of a hydroxyl's own search. At 16 sites in ten oxides with other cations than In, Ga and Zn, about 50% more starts were added to r²SCAN's search for a hydroxyl at −1. Fourteen kept their energy within 0.05 eV. One came out 0.09 eV higher, and one 0.74 lower, which lowers its level by about a third of r²SCAN's gap. The following tests are of the same methods in amorphous In–Ga–Zn oxides. At 34 sites r²SCAN's search was repeated with twice the effort and another seed. Of their 60 forms, 49 kept their energy within 0.05 eV. Seven came out lower, by up to 0.4 eV (about 30% of r²SCAN's gap), and four higher, by up to 0.75. Forms in five compositions were relaxed again in cells eight times as large, in r²SCAN at the lower cutoff and with no new search. Some bare vacancies then gave their electrons to the band, and fell by 0.4 to 1.5 eV (30% of r²SCAN's gap or more), so the small cell can hold forms that a film wouldn't. They were all three neutral ones whose filled level lay within 0.3 eV of the conduction edge, three of 13 from there to 0.7, and seven of nine at +1 within 0.6, but none of 13 deeper forms. With electrons kept at the defect, 39 levels moved by 0.05 eV (root mean square; 4% of that gap), and 81 formation energies by 0.06, but 20 others, in which more than five atoms move over 0.5 Å, by 0.18 (15%). Those tests were made before the hydroxyl was searched at −1. With about twice the starts its energy stayed within 0.05 eV at 17 of 24 sites, fell at six, by up to 0.3 eV (about 25% of r²SCAN's gap), and rose at one, by 0.4. A site then also starts from the whole cell's other minima, which lowered about one in eight, by a median of 0.3 eV and up to 1.2. Others may be missed by as much. In cells eight times as large, 20 forms with two electrons trapped beside one H were relaxed again too. Five of the nine whose filled level lay over r²SCAN's conduction edge or within 0.3 eV of it gave them to the band, but none of 11 deeper ones. With their electrons kept, their levels moved by 0.05 eV (root mean square; 3% of r²SCAN's gap). With the hydroxyl, 13 r²SCAN levels differed in VASP by 0.02 eV (2% of the gap), and 11 lay on average 0.57 eV over the RPA's, HSE06's 0.36 over, DD-PBE0's 0.04 under and HISS's 0.06 over (19, 12, 1 and 2% of G₀W₀'s gap). The correction for images puts its whole charge at the H, which by a model of two point charges lowers its level by about 0.02 eV.", "lab_check": "Nothing that this method gives for defects in this film has been checked against measurements. Against six measured amorphous oxides with Sn or Mg, HSE06's gaps were on average 31% too narrow, and HISS's and DD-PBE0's 12 and 15% off (root mean squares). What follows is of the same method in oxides of In, Ga and Zn alone. We found no measured thermodynamic level or formation energy of this defect in an amorphous film, so those and their trends with composition are unchecked. r²SCAN and HSE06 make H a shallow donor in crystalline ZnO, In₂O₃ and β-Ga₂O₃, as H or muonium is observed to be, while DD-PBE0 and HISS put its (+1/−1) level 0.3 eV under β-Ga₂O₃'s conduction edge. In dense amorphous InGaZnO₄ each method makes the lowest H⁺ stabler than the lowest H⁻ up to the conduction edge, in all eight cells, and in HSE06 no neutral atom was stable at any of 58 sites, as measured carriers and muons imply. A hydroxyl beside two trapped electrons, which was searched after that check, is stabler than the cell's lowest H⁺ at the edge in one of them in DD-PBE0 and HISS, and in none in r²SCAN or HSE06. With no bar set, H⁻'s filled level there (at the 50 or so sites where it stood out from the valence band) was on average 27% shallower in HSE06 than a measured state that grows with H but may be OH's, and 3 to 6% deeper in HISS and DD-PBE0. Five of hydrogen's harmonic wavenumbers in crystalline ZnO and In₂O₃ were 5.3% from measured ones in r²SCAN (root mean square, with the stretches' anharmonicity taken out), which just misses our bar of 5%. HSE06's gap of amorphous InGaZnO₄ is 21% under measured ones, and DD-PBE0's and HISS's are 8 to 9% over.", "cell": {"atoms": "In40 Ga10 Sn10 O95", "side_Å": 12.74, "film's_density_g/cm³": 6.61}, "site": "cell 2, site 96, an O that was chosen at random, apart from its cell's others", "cell's_gap_eV": {"r²SCAN": 1.25, "HSE06": 2.23, "DD-PBE0": 2.96, "HISS": 3.17, "HSE06, relaxed": 2.31}, "calculated_static_permittivity_in_the_correction": 15.8, "charges": [{"charge": "+1", "starting_structures": "60, of which 7 went to another place or bonding", "hydrogen_is": "a hydroxyl", "hydrogen": [{"nearest_O_Å": 1.032, "next_O_Å": 1.43, "between_those_O_Å": 2.46, "nearest_O's_metals": "Ga at 1.96 Å (5 O), In at 2.14 Å (5 O), In at 2.61 Å (5 O)", "Bader_charge_e": 0.62}], "from_the_chosen_site_Å": 2.99, "film's_change": {"furthest_move": "O by 0.51 Å", "move_over_0.5_Å": "1 O", "bonds_broken": "1 In–O and 1 Sn–O", "bonds_made": "1 Sn–O"}, "atoms_within_3.5_Å_xyz": "H 0.00 0.00 0.00; O 0.92 0.00 -0.48; O -1.25 -0.18 0.67; Ga 0.36 0.78 -2.18; Sn -0.65 -2.06 1.20; In 1.57 -1.80 -1.45; In 2.12 0.07 1.84; O -0.30 -2.70 -0.70; O -1.37 0.12 -2.48; O 0.97 -1.57 2.24; O 0.30 2.53 -1.45; In -2.78 0.18 -0.96; O 1.73 2.01 1.39; In -2.09 1.70 1.66; Ga 1.83 2.70 -0.34; O 1.64 -0.38 -2.97", "H's_wavenumbers_cm⁻¹": [2388, 1368, 1129], "formation_energy_eV": {"r²SCAN": -1.31, "HSE06": -1.25, "DD-PBE0": -0.93, "HISS": -0.98, "HSE06, relaxed": -1.18}, "of_which_the_images'_correction_in_r²SCAN_eV": 0.09, "to_add_for_a_free_energy_eV": {"for its H, against 0.05 bar of H₂": {"100 °C": 0.42, "250 °C": 0.55}}}, {"charge": "0", "searched_without": "any start from the hydroxyl beside trapped electrons, which with one electron may be a form too, and the lowest", "starting_structures": "2, of which 1 trapped their charge elsewhere in the film and 1 gave electrons to the conduction band", "no_form": "r²SCAN found none here, and the hybrids weren't tried."}, {"charge": "−1", "searched_as": "H⁻ on metal", "starting_structures": "45, of which 6 went to another place or bonding and 14 gave electrons to the conduction band", "hydrogen_is": "H on metal", "hydrogen": [{"nearest_O_Å": 2.427, "its_metals": "In at 1.80 Å (4 O), In at 1.89 Å (5 O)", "Bader_charge_e": -0.41}], "from_the_chosen_site_Å": 2.36, "film's_change": {"furthest_move": "O by 0.56 Å", "move_over_0.5_Å": "1 O"}, "atoms_within_3.5_Å_xyz": "H 0.00 0.00 0.00; In 0.31 -0.27 1.75; In -1.32 1.11 -0.77; O -0.59 -0.12 -2.35; O -2.28 0.15 1.07; O 1.14 -2.35 -0.27; O 0.82 2.27 -1.08; In -0.17 -2.05 -1.91; O 0.75 1.89 1.97; O 2.43 -0.53 1.43; O 2.61 -0.15 -1.66; O -0.28 -2.27 2.13; O -1.54 3.00 0.14; Sn 3.04 -1.58 -0.28", "H's_wavenumbers_cm⁻¹": [1697, 1026, 573], "highest_filled_Kohn–Sham_level_with_over_8%_on_H,_where_near_or_over_the_valence_edge_eV": {"HSE06": -2.03, "DD-PBE0": -2.75, "HISS": -2.87}, "formation_energy_eV": {"r²SCAN": 0.97, "HSE06": 0.78, "DD-PBE0": 0.45, "HISS": 0.3, "HSE06, relaxed": 0.73}, "of_which_the_images'_correction_in_r²SCAN_eV": 0.09, "to_add_for_a_free_energy_eV": {"for its H, against 0.05 bar of H₂": {"100 °C": 0.32, "250 °C": 0.44}}}, {"charge": "−1", "searched_as": "a hydroxyl beside two trapped electrons", "starting_structures": "119, of which 75 gave electrons to the conduction band, 10 went to another place or bonding and 6 trapped their charge elsewhere in the film, but the structure given came from a search of the whole cell, whose runs are in that one's record", "hydrogen_is": "a hydroxyl", "hydrogen": [{"nearest_O_Å": 1.015, "next_O_Å": 1.52, "between_those_O_Å": 2.54, "nearest_O's_metals": "Ga at 1.98 Å (5 O), In at 2.16 Å (6 O), In at 2.60 Å (5 O)", "Bader_charge_e": 0.62}], "trapped_electrons": {"of_the_highest_filled_level": "In with 3 O has 21% (and gains 0.74 e), In with 5 O has 13% (and gains 0.40 e)", "closest_of_those_metals": "In–In at 2.77 Å, against 3.74 in the perfect film"}, "from_the_chosen_site_Å": 3.08, "film's_change": {"furthest_move": "O by 1.97 Å", "move_over_0.5_Å": "10 O, 3 In, 1 Ga and 2 Sn", "bonds_broken": "9 In–O, 1 Ga–O and 2 Sn–O", "bonds_made": "7 In–O, 1 Ga–O and 1 Sn–O"}, "atoms_within_3.5_Å_xyz": "H 0.00 0.00 0.00; O 0.86 0.03 -0.53; O -1.23 -0.12 0.90; Ga 0.38 0.69 -2.34; O -0.14 -2.68 -0.22; Sn -0.63 -1.98 1.73; In 2.10 0.17 1.75; In 1.46 -1.85 -1.41; In -2.67 0.24 -0.88; O -1.39 -0.09 -2.56; O 0.33 2.47 -1.55; O 1.24 -1.57 2.25; O 1.78 2.13 1.32; In -2.11 1.79 1.79; Ga 1.80 2.75 -0.42; O 1.67 -0.49 -3.02; O -2.56 2.37 -0.24", "H's_wavenumbers_cm⁻¹": [2695, 1270, 1069], "trapped_electrons'_Kohn–Sham_level_eV": {"r²SCAN": -0.85, "HSE06": -1.47, "DD-PBE0": -2.17, "HISS": -2.09, "HSE06, relaxed": -1.51}, "formation_energy_eV": {"r²SCAN": -0.1, "HSE06": -0.43, "DD-PBE0": -0.75, "HISS": -0.87, "HSE06, relaxed": -0.47}, "of_which_the_images'_correction_in_r²SCAN_eV": 0.05}], "level_(+1/−1)_from_the_conduction_edge_eV": {"r²SCAN": 0.6, "HSE06": 0.41, "DD-PBE0": 0.09, "HISS": 0.06, "HSE06, relaxed": 0.36}, "that_level_with_each_form_at_−1_eV": {"searched as H⁻ on metal": {"r²SCAN": 1.14, "HSE06": 1.02, "DD-PBE0": 0.69, "HISS": 0.64, "HSE06, relaxed": 0.95}, "searched as a hydroxyl beside two trapped electrons": {"r²SCAN": 0.6, "HSE06": 0.41, "DD-PBE0": 0.09, "HISS": 0.06, "HSE06, relaxed": 0.36}}, "stable_charge_at_the_conduction_edge,_before_any_hop": {"r²SCAN": "+1", "HSE06": "+1", "DD-PBE0": "+1", "HISS": "+1", "HSE06, relaxed": "+1"}, "those_methods_agree_on_it": true, "notes": ["In the second form at −1, the film doesn't go back once the defect is undone, but in r²SCAN stays 0.74 eV over where it began."], "note_on_the_runs": "A run of rough relaxations has up to four, with the time of all and the steps of the longest.", "run_times": ["rough r²SCAN relaxations of a search, in our DFT code, 65 runs (155 to 156 atoms): 55 to 2,516 s each on 4 vCPUs (AMD EPYC, Intel Xeon).", "relaxations with a learned potential, and not DFT, 2 runs (156 atoms): 6 to 7 s each on one shared H100.", "r²SCAN relaxation and single point, in our DFT code, 5 runs (155 to 156 atoms): 225 to 595 s each on 8 vCPUs (AMD EPYC, Intel Xeon).", "single points in HSE06, DD-PBE0, HISS, with the search for lower states, in our DFT code, 4 runs (155 to 156 atoms): 42 to 73 s each on one H100.", "HSE06 relaxation and single point, in our DFT code, 4 runs (155 to 156 atoms): 22 to 29 s each on one H100.", "r²SCAN force constants by finite differences, in our DFT code, 3 runs (156 atoms): 327 to 1,143 s each on 8 vCPUs (AMD EPYC, Intel Xeon).", "the molecule H₂ in each method, in our DFT code (2 atoms): 42 s on one H200.", "single points in r²SCAN, HSE06, DD-PBE0, HISS, with the search for lower states, in our DFT code (155 atoms): 131 s on one H100.", "single points in HSE06, with the search for lower states, in our DFT code (155 atoms): 38 s on one H100."]}